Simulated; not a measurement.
{"formula": "Ba3SrCa2Te6", "space_group": "C2/m", "property": "band gap", "method": {"name": "HSE06, without phonons or spin–orbit coupling, but for the values that name the coupling", "program": "dft", "known_error": "In our tests on 150 semiconductors to which it gave 1 to 4 eV, HSE06 missed the measured gap by 0.3 eV on average, and was up to about 1 eV too narrow in ionic ones."}, "notes": ["HSE06's band edges were sought on its k-mesh, at points where the ground state's bands lie at or near their edges, and where its own levels pointed to a narrower gap. So a place that symmetry doesn't fix is usually taken from those bands, and is only rough.", "The change that spin–orbit coupling makes to the gap is from HSE06 made self-consistent with it.", "In our tests on 16 gaps under 4 eV, HSE06 with the coupling was 0.2 eV narrower than measured on average, and it can be 1 eV narrower in an ionic crystal.", "Coordinates of k are in the reciprocal axes of the conventional cell."], "structure": {"cell": {"a": 20.774, "b": 4.76, "c": 9.539, "beta": 103.43}, "sites": [["Ba", "2a", 0, 0, 0], ["Ba", "4i", 0.3341, 0, 0.6678], ["Sr", "2c", 0, 0, 0.5], ["Ca", "4i", 0.3321, 0, 0.165], ["Te", "4i", 0.1645, 0, 0.5994], ["Te", "4i", 0.1722, 0, 0.0693], ["Te", "4i", 0.4934, 0, 0.2552]], "relaxed_in": "r²SCAN+rVV10", "starting_structure": "a calculated one from the Alexandria database"}, "values": {"band_gap_eV": 2.21, "gap_type": "indirect", "valence_top_at": "Γ", "conduction_bottom_at": "zone-boundary point k = (1, 0, 0)", "least_direct_gap_eV": 2.39, "least_direct_gap_at": "near k = (0.44, 0, 0)", "band_gap_with_spin_orbit_eV": 1.93, "least_direct_gap_with_spin_orbit_eV": 2.12}, "ground_state": {"method": "r²SCAN+rVV10", "program": "dft", "energy_above_hull_meV_per_atom": 23, "band_gap_eV": 1.83, "band_gap_with_spin_orbit_eV": 1.58, "magnetic_order": "none"}, "run_times": {"this_property": ["HSE06 single point with band energies (12 atoms, 30 k-points, bands at 4 k-points): 44 s on 32 vCPUs (AMD EPYC).", "HSE06 single point with band energies (12 atoms, 10 k-points, bands at 2 k-points): 24 s on 16 vCPUs (AMD EPYC).", "HSE06+SOC single point with band energies (12 atoms, 10 k-points, bands at 2 k-points): 90 s on 32 vCPUs (AMD EPYC).", "Together these used 78 vCPU-minutes."]}}